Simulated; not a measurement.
{"property": "hyperfine couplings of a paramagnetic defect, as ESR and ENDOR would see them", "host": "β-Si₃N₄", "formula": "Si3N4", "defect": "Mg on a site of Si", "symbol": "Mg_Si", "charge": 0, "spin_S": "1", "method": "Every coupling is calculated by DFT, and not measured, in the plane-wave PAW program VASP 6.6.1 (a patched build), with the tensors as in Szász, Hornos, Marsman and Gali (Phys. Rev. B 88, 075202). Each is under its method's name: the screened hybrid HSE06; DD-PBE0, an unscreened hybrid with a share of 1/ε∞ = 0.248 of exact exchange (with ε∞ from r²SCAN in our DFT code); the meta-GGA r²SCAN; or the GGA PBEsol. With less exact exchange a trapped carrier tends to spread further. The cell has 168 sites, on r²SCAN's lattice from our DFT code, with the Γ point alone, a cutoff of 405 eV and the PAW files Mg_pv, N and Si_GW. The starting structure and the spin came from an earlier search over sites, shapes and spins, in r²SCAN and HSE06 in our DFT code. HSE06 relaxed it at that spin, aiming at forces under 0.05 eV/Å. Each method was then made self-consistent at that one structure and spin, from HSE06's orbitals. The contact term includes VASP's perturbative term for the core's polarisation at N, which VASP finds with a GGA's potential in every method. It leaves out the frozen core's polarisation at Mg and Si. No zero-field splitting is given, since this method can't give one for spins on heavier atoms or on separate anions. The calculation is scalar-relativistic, with no spin–orbit coupling, and so has no g shift and no orbital term. It has no vibrations either. Nuclear spins, moments and abundances are from EasySpin's table, after Stone (IAEA INDC(NDS)-0658 and 0650).", "lab_check": "For nuclei other than transition-metal guests' own, the method passed its check against 73 measured couplings of 45 centres: HSE06's median error in a coupling's size was 7%, with 65 within 30%. DD-PBE0's was 7%, r²SCAN's 10% and PBEsol's 19%. HSE06's median error in 16 measured quadrupole couplings' sizes was 8%, and 58 of 71 centres had the point group of their source's model. Signs weren't checked, and many of the measured values were read from abstracts or from others' tables. Another 8 measured centres have no finished calculation.", "known_error": "In tests in HSE06 on a few centres, the largest coupling of the atom with the most spin changed by up to 7% in a cell twice as large (5 centres, in SiC, AlN, Si₃N₄ and HfO₂), by up to 3% with a higher cutoff and finer grids (9 centres), and by under 1% when relaxed further (10). In the first two of those tests, weaker couplings changed by up to 11% and 6%. All of those were at the Γ point. For five more centres in smaller cells of InGaZnO₄, In₂O₃ and ZnO, three of them at a mean-value point, the higher cutoff and finer grids changed none by over 4%. In narrower gaps the spin reaches further, and the errors are larger: for Se⁺ in Si, in PBEsol, 512 sites on a mesh changed the nearest Si's coupling by about 20%, and a weaker one by over a factor of two. Each PAW file was tested on a few small radicals or free ions, against all-electron X2C in PySCF in the same functional, with the coupling's operator by our own code. Each isotope below has VASP's error in a for the worst test with s-like spin, and for the worst with pure p or d spin, whose a comes from polarisation alone, where there was such a test. Those errors are percentages of the all-electron HSE06 value, and a positive one lies on the side away from zero. With p or d spin, much of r²SCAN's and PBEsol's difference from HSE06 in a is this error in the core's treatment, so b and the atoms' spins compare the functionals more fairly. The field gradients weren't tested in that way. Quadrupole couplings of B, Zn, Ga, Ge and In may be somewhat off. Searching 61 defects again, with three times the random moves, found a lower state at 7 of their 183 stable charges (4%).", "definitions": "Couplings are for H = S·A·I, with the state's whole spin S, and include the sign of the isotope's magnetic moment. The isotropic part a is the contact term. The axial part b is half of the dipolar principal value of largest size, so an axial tensor has a + 2b along its axis and a − b across it. At g = 2, 28.0 MHz splits a line by 1 mT. Vzz is the electric field gradient's principal value of largest size, and η is |Vxx − Vyy|/|Vzz|. In the methods other than HSE06, b and Vzz are from the principal values whose axes lie nearest to HSE06's. An atom's spin is the net spin, in electrons, of all the space that is nearer to it than to any other atom, so a vacancy's is shared among its neighbours. The parts by angular momentum are those within its PAW sphere, which misses much of a diffuse orbital and can take in some of a neighbour's. Places are in Å from the defect's middle. They and the axes are in the Cartesian frame of the primitive cell below. A small v is a vacancy.", "structure_in_HSE06": {"in_words": "One Mg lies on a 4-fold site of Si, with 4 N at 1.91 to 2.02 Å.", "atoms_as_element_x_y_z_spin": ["Mg 0.00 0.00 0.00 0.00", "N 0.89 -0.39 1.64 0.03", "N 0.89 -0.39 -1.65 0.03", "N -1.87 -0.65 0.00 0.73", "N -0.28 2.00 0.00 0.71"]}, "spin_on_all_atoms_by_element": {"HSE06": {"Mg": 0.0, "N": 2.0, "Si": 0.0}, "DD-PBE0": {"Mg": 0.0, "N": 2.0, "Si": 0.0}, "r²SCAN": {"Mg": 0.0, "N": 2.03, "Si": -0.02}, "PBEsol": {"Mg": 0.0, "N": 1.99, "Si": 0.01}}, "isotopes": {"²⁵Mg": {"I": "5/2", "γ/2π_MHz/T": -2.608, "Q_barn": 0.199, "natural_abundance_percent": 10.0, "tests_on_radicals": {"with s-like spin": {"all_electron_a_in_HSE06_MHz": -177, "VASP's_error_percent": {"HSE06": 0, "r²SCAN": -6, "PBEsol": 0}}, "VASP's_error_in_b_in_HSE06_percent": 1}}, "¹⁴N": {"I": "1", "γ/2π_MHz/T": 3.078, "Q_barn": 0.02044, "natural_abundance_percent": 99.632, "tests_on_radicals": {"with s-like spin": {"all_electron_a_in_HSE06_MHz": 127, "VASP's_error_percent": {"HSE06": 2, "r²SCAN": 13, "PBEsol": 5}}, "with pure p spin": {"all_electron_a_in_HSE06_MHz": 26.2, "VASP's_error_percent": {"HSE06": 6, "r²SCAN": 67, "PBEsol": 22}}, "VASP's_error_in_b_in_HSE06_percent": 3}}, "²⁹Si": {"I": "1/2", "γ/2π_MHz/T": -8.465, "natural_abundance_percent": 4.6832, "tests_on_radicals": {"with s-like spin": {"all_electron_a_in_HSE06_MHz": -416, "VASP's_error_percent": {"HSE06": 1, "r²SCAN": -5, "PBEsol": 2}}, "with pure p spin": {"all_electron_a_in_HSE06_MHz": -145, "VASP's_error_percent": {"HSE06": 3, "r²SCAN": -15, "PBEsol": 8}}, "VASP's_error_in_b_in_HSE06_percent": -1}}}, "about_the_shells": "No symmetry was imposed on the runs. The approximate point group has those of the crystal's operations that keep the nearby atoms within 0.07 Å (0.2 Å in a flexible network, if its bonds match), and the main spins and their couplings within 15%, in HSE06 or on a mesh if one was run. Spins and tensors are averaged over it, since the supercell and its k-point often have less symmetry than the defect. Where they split like nuclei by more than that, the group found is too low. A shell is the nuclei of one element that lie about as far from the defect's middle and whose principal values match within about 5% of the largest, by symmetry or by chance. Its values are their mean, and its place, neighbours and axis are those of one of them. Only the defect's own atoms, those with the most spin and the most strongly coupled are given, and none that lies nearly as close to the defect's image in the next cell. The values are for one frozen structure, whose spin can be gathered on fewer atoms than ESR finds. A real centre that hops or tunnels between like distortions shows their average, and one on another of the host's sites may differ.", "approximate_point_group": "Cs", "shells": [{"nucleus": "²⁵Mg", "count": 1, "role": "the defect's own", "place_Å": "0.00 0.00 0.00", "from_the_nearest_atom_with_the_most_spin_Å": 1.98, "neighbours": "4 N at 1.91 to 2.02 Å", "spin_on_each_atom": {"HSE06": -0.002, "DD-PBE0": -0.002, "r²SCAN": -0.004, "PBEsol": -0.001}, "spin_in_its_sphere_in_HSE06": {"s": -0.003, "p": -0.003, "d": 0.001}, "isotropic_a_MHz": {"HSE06": 3.06, "DD-PBE0": 3.06, "r²SCAN": 2.68, "PBEsol": 2.0}, "axial_b_MHz": {"HSE06": -0.1, "DD-PBE0": -0.1, "r²SCAN": -0.04, "PBEsol": -0.05}, "principal_values_in_HSE06_MHz": [3.2, 3.11, 2.87], "axis_of_b_in_HSE06": "0.34 0.94 0.00", "quadrupole_coupling_eQVzz/h_MHz": {"HSE06": -11.1, "DD-PBE0": -11.1, "r²SCAN": -10.0, "PBEsol": -8.63}, "η_in_HSE06": 0.94}, {"nucleus": "¹⁴N", "count": 1, "role": "the one with the most spin in HSE06", "place_Å": "-1.87 -0.65 0.00", "neighbours": "2 Si at 1.73 to 1.74 Å and 1 Mg at 1.98 Å", "spin_on_each_atom": {"HSE06": 0.732, "DD-PBE0": 0.734, "r²SCAN": 0.677, "PBEsol": 0.54}, "spin_in_its_sphere_in_HSE06": {"s": 0.018, "p": 0.485}, "isotropic_a_MHz": {"HSE06": 11.7, "DD-PBE0": 11.5, "r²SCAN": 21.0, "PBEsol": 6.69}, "core's_part_of_a_in_HSE06_MHz": -17.6, "axial_b_MHz": {"HSE06": 17.7, "DD-PBE0": 17.7, "r²SCAN": 16.7, "PBEsol": 12.9}, "principal_values_in_HSE06_MHz": [47.0, -6.25, -5.68], "axis_of_b_in_HSE06": "0.00 0.00 1.00", "quadrupole_coupling_eQVzz/h_MHz": {"HSE06": 4.85, "DD-PBE0": 4.87, "r²SCAN": 4.42, "PBEsol": 3.29}, "η_in_HSE06": 0.7}, {"nucleus": "¹⁴N", "count": 1, "place_Å": "-0.28 2.00 0.00", "from_the_nearest_atom_with_the_most_spin_Å": 3.09, "neighbours": "2 Si at 1.73 Å and 1 Mg at 2.02 Å", "spin_on_each_atom": {"HSE06": 0.708, "DD-PBE0": 0.715, "r²SCAN": 0.518, "PBEsol": 0.379}, "spin_in_its_sphere_in_HSE06": {"s": 0.016, "p": 0.46}, "isotropic_a_MHz": {"HSE06": 10.5, "DD-PBE0": 10.3, "r²SCAN": 14.5, "PBEsol": 4.01}, "core's_part_of_a_in_HSE06_MHz": -16.6, "axial_b_MHz": {"HSE06": 16.8, "DD-PBE0": 17.0, "r²SCAN": 12.6, "PBEsol": 8.84}, "principal_values_in_HSE06_MHz": [44.2, -6.4, -6.19], "axis_of_b_in_HSE06": "1.00 -0.09 0.00", "quadrupole_coupling_eQVzz/h_MHz": {"HSE06": 4.48, "DD-PBE0": 4.55, "r²SCAN": 2.87, "PBEsol": 1.63}, "η_in_HSE06": 0.7}, {"nucleus": "²⁹Si", "count": 1, "place_Å": "-1.90 -2.39 0.00", "from_the_nearest_atom_with_the_most_spin_Å": 1.74, "neighbours": "4 N at 1.72 to 1.74 Å", "spin_on_each_atom": {"HSE06": 0.001, "DD-PBE0": 0.001, "r²SCAN": -0.002, "PBEsol": 0.002}, "spin_in_its_sphere_in_HSE06": {"s": -0.003, "p": -0.007, "d": 0.006}, "isotropic_a_MHz": {"HSE06": 14.3, "DD-PBE0": 14.2, "r²SCAN": 14.3, "PBEsol": 10.7}, "axial_b_MHz": {"HSE06": -0.17, "DD-PBE0": -0.17, "r²SCAN": -0.12, "PBEsol": -0.13}, "principal_values_in_HSE06_MHz": [14.6, 14.3, 13.9], "axis_of_b_in_HSE06": "0.37 0.93 0.00"}, {"nucleus": "²⁹Si", "count": 3, "place_Å": "-0.28 2.84 1.51", "from_the_nearest_atom_with_the_most_spin_Å": 4.12, "neighbours": "4 N at 1.72 to 1.73 Å", "spin_on_each_atom": {"HSE06": 0.0, "DD-PBE0": 0.0, "r²SCAN": -0.002, "PBEsol": 0.003}, "spin_in_its_sphere_in_HSE06": {"s": -0.003, "p": -0.008, "d": 0.006}, "isotropic_a_MHz": {"HSE06": 13.7, "DD-PBE0": 13.7, "r²SCAN": 11.9, "PBEsol": 8.28}, "axial_b_MHz": {"HSE06": 0.15, "DD-PBE0": 0.15, "r²SCAN": 0.14, "PBEsol": 0.04}, "principal_values_in_HSE06_MHz": [14.0, 13.7, 13.5], "axis_of_b_in_HSE06": "0.94 -0.35 -0.04"}, {"nucleus": "¹⁴N", "count": 2, "place_Å": "-1.64 -0.57 2.83", "from_the_nearest_atom_with_the_most_spin_Å": 2.84, "neighbours": "3 Si at 1.74 to 1.77 Å", "spin_on_each_atom": {"HSE06": 0.087, "DD-PBE0": 0.086, "r²SCAN": 0.099, "PBEsol": 0.105}, "spin_in_its_sphere_in_HSE06": {"s": 0.003, "p": 0.065}, "isotropic_a_MHz": {"HSE06": 3.12, "DD-PBE0": 3.08, "r²SCAN": 4.17, "PBEsol": 2.25}, "core's_part_of_a_in_HSE06_MHz": -2.43, "axial_b_MHz": {"HSE06": 2.52, "DD-PBE0": 2.49, "r²SCAN": 2.83, "PBEsol": 2.78}, "principal_values_in_HSE06_MHz": [8.16, 0.63, 0.58], "axis_of_b_in_HSE06": "0.00 -0.01 1.00", "quadrupole_coupling_eQVzz/h_MHz": {"HSE06": -1.48, "DD-PBE0": -1.49, "r²SCAN": -1.37, "PBEsol": -1.25}, "η_in_HSE06": 0.03}, {"nucleus": "¹⁴N", "count": 2, "place_Å": "1.14 3.81 -1.47", "from_the_nearest_atom_with_the_most_spin_Å": 5.58, "neighbours": "3 Si at 1.72 to 1.74 Å", "spin_on_each_atom": {"HSE06": 0.03, "DD-PBE0": 0.03, "r²SCAN": 0.03, "PBEsol": 0.029}, "spin_in_its_sphere_in_HSE06": {"s": 0.001, "p": 0.023}, "isotropic_a_MHz": {"HSE06": 1.37, "DD-PBE0": 1.41, "r²SCAN": 1.3, "PBEsol": 0.7}, "core's_part_of_a_in_HSE06_MHz": -0.84, "axial_b_MHz": {"HSE06": 0.92, "DD-PBE0": 0.92, "r²SCAN": 0.91, "PBEsol": 0.8}, "principal_values_in_HSE06_MHz": [3.21, 0.49, 0.43], "axis_of_b_in_HSE06": "0.04 0.95 -0.32", "quadrupole_coupling_eQVzz/h_MHz": {"HSE06": -2.18, "DD-PBE0": -2.18, "r²SCAN": -2.06, "PBEsol": -1.96}, "η_in_HSE06": 0.16}, {"nucleus": "²⁹Si", "count": 2, "place_Å": "-0.01 0.11 2.93", "from_the_nearest_atom_with_the_most_spin_Å": 3.56, "neighbours": "4 N at 1.65 to 1.77 Å", "spin_on_each_atom": {"HSE06": 0.001, "DD-PBE0": 0.001, "r²SCAN": 0.001, "PBEsol": 0.002}, "spin_in_its_sphere_in_HSE06": {"s": -0.001, "p": -0.001, "d": 0.001}, "isotropic_a_MHz": {"HSE06": 2.57, "DD-PBE0": 2.53, "r²SCAN": 3.56, "PBEsol": 3.16}, "axial_b_MHz": {"HSE06": -0.19, "DD-PBE0": -0.19, "r²SCAN": -0.17, "PBEsol": -0.13}, "principal_values_in_HSE06_MHz": [2.87, 2.66, 2.19], "axis_of_b_in_HSE06": "0.41 -0.06 0.91"}], "agreement_between_methods": {"about": "Each is against HSE06. The overlap is 1 − Σ|s − s′|/Σ(|s| + |s′|) over all atoms, and is 1 where their spins are the same. The counts and the mean are over the shells above that have a principal value of 5 MHz or more in HSE06, and the mean is of the changes' sizes, in the principal value whose axis lies nearest to that of HSE06's largest. DD-PBE0 has nearly HSE06's share of exact exchange in this host, so their agreement is little test.", "DD-PBE0": {"overlap_of_the_atoms'_spins": 0.99, "shells_with_the_same_sign_of_a": "5 of 5", "same_strongest_shell": true, "mean_change_in_the_largest_principal_value_percent": 0}, "r²SCAN": {"overlap_of_the_atoms'_spins": 0.87, "shells_with_the_same_sign_of_a": "5 of 5", "same_strongest_shell": true, "mean_change_in_the_largest_principal_value_percent": 12}, "PBEsol": {"overlap_of_the_atoms'_spins": 0.74, "shells_with_the_same_sign_of_a": "5 of 5", "same_strongest_shell": true, "mean_change_in_the_largest_principal_value_percent": 30}}, "host_crystal": {"space_group": "P6_3/m", "primitive_cell_Å": ["0.0000 0.0000 -2.9061", "3.8027 -6.5865 0.0000", "-7.6055 0.0000 0.0000"], "supercell_matrix": [[0, 2, 1], [0, 1, -1], [-4, -1, 0]], "nearest_image_Å": 13.2}, "run_times": ["a rough start in PBEsol or PBEsol+U, an HSE06 relaxation, and the couplings in HSE06 and then in the three other methods, in VASP (168 atoms): 3,278 s on 16 vCPUs (AMD EPYC)."]}